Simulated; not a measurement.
{"formula": "Ca4Ti3O10", "space_group": "Pbca", "property": "infrared spectrum", "method": {"name": "r²SCAN, from the harmonic vibrations at Γ and the Born charges", "program": "dft", "known_error": "In our tests of r²SCAN on 200 measured infrared and Raman lines of 41 crystals, half of the frequencies were within 1.6% and nine in ten within 7%, soft ones worst, but no intensity was compared with a measurement."}, "notes": ["By symmetry, the optical modes are 24Ag + 24B1g + 24B2g + 24B3g, seen in Raman spectra alone; 26B1u + 26B2u + 26B3u, seen in infrared spectra alone; and 27Au, seen in neither.", "The lines are at their harmonic, transverse frequencies. Stability away from Γ wasn't calculated. Intensities are areas, averaged over directions and for a mole of the formula as it's written. A relative one has the largest as 100, and is null where symmetry forbids the line. Brackets give the direction of the field that is absorbed. Only the main shares of the kinetic energy are given. A line with no motion named may still stretch bonds.", "The remaining notes are on the crystal's structure and ground state.", "The gap in r²SCAN is typically 20 to 30% too narrow, by our tests."], "caution": "Some of these results are doubtful; see the notes after them.", "structure": {"cell": {"a": 5.392, "b": 5.453, "c": 27.007}, "sites": [["Ca", "8c", 0.0056, 0.0391, 0.4304], ["Ca", "8c", 0.0073, 0.5408, 0.7949], ["Ti", "4a", 0, 0, 0], ["Ti", "8c", 0.0005, 0.0082, 0.8578], ["O", "8c", 0.0644, 0.5193, 0.2877], ["O", "8c", 0.0736, 0.5175, 0.5704], ["O", "8c", 0.2104, 0.7125, 0.1512], ["O", "8c", 0.2107, 0.7081, 0.8692], ["O", "8c", 0.2093, 0.7095, 0.9891]], "relaxed_in": "r²SCAN", "starting_structure": "a calculated one from the Materials Project"}, "values": {"infrared_active_lines": 78, "strongest_line_cm-1": 116, "its_intensity_km_per_mol": 2847, "total_intensity_km_per_mol": 28640, "highest_polar_longitudinal_frequency_cm-1": 801, "lines": [{"frequency_cm-1": 44, "symmetry": "Au", "relative_intensity": null, "raman_active": false, "kinetic_energy": "Ti 74%, Ca 23%"}, {"frequency_cm-1": 47, "symmetry": "B1u (∥ c)", "relative_intensity": 0, "raman_active": false, "kinetic_energy": "Ti 58%, Ca 31%"}, {"frequency_cm-1": 53, "symmetry": "B3u (∥ a)", "relative_intensity": 97, "raman_active": false, "kinetic_energy": "Ti 73%, O 18%", "motion": "stretches Ti–O"}, {"frequency_cm-1": 62, "symmetry": "B1g", "relative_intensity": null, "raman_active": true, "kinetic_energy": "Ca 38%, Ti 38%, O 24%"}, {"frequency_cm-1": 63, "symmetry": "B2u (∥ b)", "relative_intensity": 73, "raman_active": false, "kinetic_energy": "Ti 69%, O 16%", "motion": "stretches Ti–O"}, {"frequency_cm-1": 65, "symmetry": "Ag", "relative_intensity": null, "raman_active": true, "kinetic_energy": "Ca 43%, Ti 36%, O 21%"}, {"frequency_cm-1": 69, "symmetry": "Au", "relative_intensity": null, "raman_active": false, "kinetic_energy": "O 57%, Ti 28%", "motion": "stretches Ti–O"}, {"frequency_cm-1": 75, "symmetry": "B1u (∥ c)", "relative_intensity": 0, "raman_active": false, "kinetic_energy": "O 45%, Ti 43%", "motion": "stretches Ti–O"}, {"frequency_cm-1": 94, "symmetry": "B2g", "relative_intensity": null, "raman_active": true, "kinetic_energy": "Ti 58%, Ca 29%"}, {"frequency_cm-1": 94, "symmetry": "B3g", "relative_intensity": null, "raman_active": true, "kinetic_energy": "Ti 49%, Ca 36%"}, {"frequency_cm-1": 94, "symmetry": "B2u (∥ b)", "relative_intensity": 0, "raman_active": false, "kinetic_energy": "O 39%, Ti 34%, Ca 28%"}, {"frequency_cm-1": 111, "symmetry": "B3g", "relative_intensity": null, "raman_active": true, "kinetic_energy": "Ca 39%, O 38%, Ti 24%"}, {"frequency_cm-1": 112, "symmetry": "B3u (∥ a)", "relative_intensity": 68, "raman_active": false, "kinetic_energy": "Ti 35%, O 34%, Ca 31%"}, {"frequency_cm-1": 113, "symmetry": "Au", "relative_intensity": null, "raman_active": false, "kinetic_energy": "Ti 54%, Ca 32%"}, {"frequency_cm-1": 116, "symmetry": "B2u (∥ b)", "relative_intensity": 100, "raman_active": false, "kinetic_energy": "Ca 41%, O 37%, Ti 21%"}, {"frequency_cm-1": 126, "symmetry": "B1u (∥ c)", "relative_intensity": 0, "raman_active": false, "kinetic_energy": "Ti 35%, O 34%, Ca 31%"}, {"frequency_cm-1": 133, "symmetry": "Ag", "relative_intensity": null, "raman_active": true, "kinetic_energy": "O 46%, Ca 40%"}, {"frequency_cm-1": 133, "symmetry": "B2g", "relative_intensity": null, "raman_active": true, "kinetic_energy": "Ca 54%, O 35%"}, {"frequency_cm-1": 141, "symmetry": "Au", "relative_intensity": null, "raman_active": false, "kinetic_energy": "Ca 60%, O 34%"}, {"frequency_cm-1": 142, "symmetry": "B1g", "relative_intensity": null, "raman_active": true, "kinetic_energy": "O 43%, Ti 31%, Ca 26%", "motion": "stretches Ti–O"}, {"frequency_cm-1": 145, "symmetry": "B3u (∥ a)", "relative_intensity": 41, "raman_active": false, "kinetic_energy": "Ti 35%, Ca 34%, O 31%"}, {"frequency_cm-1": 145, "symmetry": "B3g", "relative_intensity": null, "raman_active": true, "kinetic_energy": "O 55%, Ca 38%"}, {"frequency_cm-1": 145, "symmetry": "B2u (∥ b)", "relative_intensity": 7, "raman_active": false, "kinetic_energy": "O 50%, Ca 41%"}, {"frequency_cm-1": 148, "symmetry": "Ag", "relative_intensity": null, "raman_active": true, "kinetic_energy": "Ca 66%, O 33%"}, {"frequency_cm-1": 157, "symmetry": "Ag", "relative_intensity": null, "raman_active": true, "kinetic_energy": "O 58%, Ca 38%"}, {"frequency_cm-1": 158, "symmetry": "B1u (∥ c)", "relative_intensity": 0, "raman_active": false, "kinetic_energy": "Ca 60%, O 27%"}, {"frequency_cm-1": 158, "symmetry": "B2u (∥ b)", "relative_intensity": 14, "raman_active": false, "kinetic_energy": "Ca 61%, O 24%, Ti 16%"}, {"frequency_cm-1": 158, "symmetry": "B3g", "relative_intensity": null, "raman_active": true, "kinetic_energy": "Ca 85%"}, {"frequency_cm-1": 159, "symmetry": "B3u (∥ a)", "relative_intensity": 29, "raman_active": false, "kinetic_energy": "Ca 68%, Ti 19%"}, {"frequency_cm-1": 160, "symmetry": "Au", "relative_intensity": null, "raman_active": false, "kinetic_energy": "Ca 69%, Ti 21%"}, {"frequency_cm-1": 164, "symmetry": "B1u (∥ c)", "relative_intensity": 1, "raman_active": false, "kinetic_energy": "O 58%, Ca 27%, Ti 15%"}, {"frequency_cm-1": 168, "symmetry": "Au", "relative_intensity": null, "raman_active": false, "kinetic_energy": "Ti 63%, O 21%, Ca 16%", "motion": "stretches Ti–O"}, {"frequency_cm-1": 169, "symmetry": "B3u (∥ a)", "relative_intensity": 3, "raman_active": false, "kinetic_energy": "Ca 63%, Ti 32%"}, {"frequency_cm-1": 170, "symmetry": "B1g", "relative_intensity": null, "raman_active": true, "kinetic_energy": "Ca 92%"}, {"frequency_cm-1": 170, "symmetry": "B3g", "relative_intensity": null, "raman_active": true, "kinetic_energy": "O 85%"}, {"frequency_cm-1": 171, "symmetry": "B2g", "relative_intensity": null, "raman_active": true, "kinetic_energy": "O 84%"}, {"frequency_cm-1": 172, "symmetry": "Ag", "relative_intensity": null, "raman_active": true, "kinetic_energy": "O 76%"}, {"frequency_cm-1": 174, "symmetry": "B2g", "relative_intensity": null, "raman_active": true, "kinetic_energy": "Ca 69%, Ti 16%, O 15%"}, {"frequency_cm-1": 174, "symmetry": "B2u (∥ b)", "relative_intensity": 70, "raman_active": false, "kinetic_energy": "Ca 41%, Ti 40%, O 19%"}, {"frequency_cm-1": 175, "symmetry": "B1g", "relative_intensity": null, "raman_active": true, "kinetic_energy": "O 66%, Ti 17%, Ca 17%"}, {"frequency_cm-1": 177, "symmetry": "B3u (∥ a)", "relative_intensity": 6, "raman_active": false, "kinetic_energy": "Ca 53%, O 29%, Ti 18%"}, {"frequency_cm-1": 180, "symmetry": "Au", "relative_intensity": null, "raman_active": false, "kinetic_energy": "Ca 64%, O 30%"}, {"frequency_cm-1": 182, "symmetry": "Ag", "relative_intensity": null, "raman_active": true, "kinetic_energy": "O 36%, Ca 35%, Ti 28%"}, {"frequency_cm-1": 183, "symmetry": "B1u (∥ c)", "relative_intensity": 0, "raman_active": false, "kinetic_energy": "O 55%, Ca 32%"}, {"frequency_cm-1": 183, "symmetry": "B1g", "relative_intensity": null, "raman_active": true, "kinetic_energy": "Ca 56%, O 31%"}, {"frequency_cm-1": 185, "symmetry": "B2u (∥ b)", "relative_intensity": 0, "raman_active": false, "kinetic_energy": "O 83%"}, {"frequency_cm-1": 185, "symmetry": "B2g", "relative_intensity": null, "raman_active": true, "kinetic_energy": "Ca 54%, O 24%, Ti 22%"}, {"frequency_cm-1": 190, "symmetry": "B1g", "relative_intensity": null, "raman_active": true, "kinetic_energy": "Ca 86%"}, {"frequency_cm-1": 190, "symmetry": "B3g", "relative_intensity": null, "raman_active": true, "kinetic_energy": "O 82%"}, {"frequency_cm-1": 191, "symmetry": "B2g", "relative_intensity": null, "raman_active": true, "kinetic_energy": "Ca 85%"}, {"frequency_cm-1": 193, "symmetry": "B1u (∥ c)", "relative_intensity": 14, "raman_active": false, "kinetic_energy": "Ca 48%, O 38%"}, {"frequency_cm-1": 194, "symmetry": "Au", "relative_intensity": null, "raman_active": false, "kinetic_energy": "O 63%, Ca 30%"}, {"frequency_cm-1": 196, "symmetry": "B3u (∥ a)", "relative_intensity": 14, "raman_active": false, "kinetic_energy": "Ca 39%, O 33%, Ti 28%"}, {"frequency_cm-1": 198, "symmetry": "Ag", "relative_intensity": null, "raman_active": true, "kinetic_energy": "Ca 49%, Ti 36%, O 16%"}, {"frequency_cm-1": 203, "symmetry": "Au", "relative_intensity": null, "raman_active": false, "kinetic_energy": "Ca 61%, Ti 22%, O 17%"}, {"frequency_cm-1": 208, "symmetry": "B1u (∥ c)", "relative_intensity": 31, "raman_active": false, "kinetic_energy": "Ca 55%, O 31%"}, {"frequency_cm-1": 209, "symmetry": "B3u (∥ a)", "relative_intensity": 7, "raman_active": false, "kinetic_energy": "O 46%, Ca 42%"}, {"frequency_cm-1": 211, "symmetry": "B3g", "relative_intensity": null, "raman_active": true, "kinetic_energy": "Ca 62%, Ti 30%"}, {"frequency_cm-1": 213, "symmetry": "B2u (∥ b)", "relative_intensity": 2, "raman_active": false, "kinetic_energy": "Ca 61%, Ti 25%"}, {"frequency_cm-1": 215, "symmetry": "B2g", "relative_intensity": null, "raman_active": true, "kinetic_energy": "Ca 90%"}, {"frequency_cm-1": 217, "symmetry": "B1u (∥ c)", "relative_intensity": 0, "raman_active": false, "kinetic_energy": "Ca 61%, Ti 29%"}, {"frequency_cm-1": 218, "symmetry": "B1g", "relative_intensity": null, "raman_active": true, "kinetic_energy": "Ca 80%"}, {"frequency_cm-1": 219, "symmetry": "B3u (∥ a)", "relative_intensity": 0, "raman_active": false, "kinetic_energy": "Ca 50%, O 37%"}, {"frequency_cm-1": 219, "symmetry": "Au", "relative_intensity": null, "raman_active": false, "kinetic_energy": "Ca 47%, O 41%"}, {"frequency_cm-1": 223, "symmetry": "B2g", "relative_intensity": null, "raman_active": true, "kinetic_energy": "Ca 53%, O 36%"}, {"frequency_cm-1": 225, "symmetry": "B3g", "relative_intensity": null, "raman_active": true, "kinetic_energy": "Ca 54%, O 42%"}, {"frequency_cm-1": 226, "symmetry": "B2u (∥ b)", "relative_intensity": 0, "raman_active": false, "kinetic_energy": "Ca 74%, O 18%"}, {"frequency_cm-1": 227, "symmetry": "Ag", "relative_intensity": null, "raman_active": true, "kinetic_energy": "Ca 48%, O 44%"}, {"frequency_cm-1": 229, "symmetry": "B1u (∥ c)", "relative_intensity": 24, "raman_active": false, "kinetic_energy": "Ca 56%, O 32%"}, {"frequency_cm-1": 230, "symmetry": "B1g", "relative_intensity": null, "raman_active": true, "kinetic_energy": "Ca 80%"}, {"frequency_cm-1": 237, "symmetry": "Ag", "relative_intensity": null, "raman_active": true, "kinetic_energy": "Ca 59%, O 32%"}, {"frequency_cm-1": 237, "symmetry": "Au", "relative_intensity": null, "raman_active": false, "kinetic_energy": "Ca 50%, O 40%"}, {"frequency_cm-1": 238, "symmetry": "B2u (∥ b)", "relative_intensity": 0, "raman_active": false, "kinetic_energy": "O 47%, Ca 28%, Ti 25%"}, {"frequency_cm-1": 240, "symmetry": "B2g", "relative_intensity": null, "raman_active": true, "kinetic_energy": "Ca 56%, O 38%"}, {"frequency_cm-1": 243, "symmetry": "B3g", "relative_intensity": null, "raman_active": true, "kinetic_energy": "Ca 82%, O 17%"}, {"frequency_cm-1": 243, "symmetry": "B1g", "relative_intensity": null, "raman_active": true, "kinetic_energy": "Ca 52%, O 47%"}, {"frequency_cm-1": 244, "symmetry": "Ag", "relative_intensity": null, "raman_active": true, "kinetic_energy": "Ca 54%, O 32%"}, {"frequency_cm-1": 245, "symmetry": "B2g", "relative_intensity": null, "raman_active": true, "kinetic_energy": "Ca 50%, O 47%"}, {"frequency_cm-1": 248, "symmetry": "B3g", "relative_intensity": null, "raman_active": true, "kinetic_energy": "Ca 77%, O 16%"}, {"frequency_cm-1": 248, "symmetry": "B2u (∥ b)", "relative_intensity": 7, "raman_active": false, "kinetic_energy": "O 63%, Ca 20%, Ti 17%"}, {"frequency_cm-1": 251, "symmetry": "B3u (∥ a)", "relative_intensity": 5, "raman_active": false, "kinetic_energy": "Ca 58%, O 24%, Ti 17%"}, {"frequency_cm-1": 252, "symmetry": "Au", "relative_intensity": null, "raman_active": false, "kinetic_energy": "Ca 63%, Ti 22%"}, {"frequency_cm-1": 260, "symmetry": "B3u (∥ a)", "relative_intensity": 15, "raman_active": false, "kinetic_energy": "O 47%, Ca 42%"}, {"frequency_cm-1": 261, "symmetry": "B1u (∥ c)", "relative_intensity": 2, "raman_active": false, "kinetic_energy": "O 55%, Ca 27%, Ti 17%"}, {"frequency_cm-1": 262, "symmetry": "Ag", "relative_intensity": null, "raman_active": true, "kinetic_energy": "O 60%, Ca 39%"}, {"frequency_cm-1": 267, "symmetry": "B1g", "relative_intensity": null, "raman_active": true, "kinetic_energy": "O 71%, Ca 19%"}, {"frequency_cm-1": 269, "symmetry": "B1u (∥ c)", "relative_intensity": 74, "raman_active": false, "kinetic_energy": "O 59%, Ca 30%"}, {"frequency_cm-1": 270, "symmetry": "Au", "relative_intensity": null, "raman_active": false, "kinetic_energy": "O 74%, Ca 18%"}, {"frequency_cm-1": 274, "symmetry": "B2u (∥ b)", "relative_intensity": 3, "raman_active": false, "kinetic_energy": "O 59%, Ca 24%, Ti 17%"}, {"frequency_cm-1": 276, "symmetry": "Ag", "relative_intensity": null, "raman_active": true, "kinetic_energy": "O 79%, Ca 17%"}, {"frequency_cm-1": 276, "symmetry": "B1u (∥ c)", "relative_intensity": 2, "raman_active": false, "kinetic_energy": "O 74%"}, {"frequency_cm-1": 277, "symmetry": "B2u (∥ b)", "relative_intensity": 12, "raman_active": false, "kinetic_energy": "O 75%, Ca 18%"}, {"frequency_cm-1": 277, "symmetry": "B3u (∥ a)", "relative_intensity": 1, "raman_active": false, "kinetic_energy": "O 73%, Ca 17%"}, {"frequency_cm-1": 278, "symmetry": "B3g", "relative_intensity": null, "raman_active": true, "kinetic_energy": "O 92%"}, {"frequency_cm-1": 289, "symmetry": "B3g", "relative_intensity": null, "raman_active": true, "kinetic_energy": "O 45%, Ca 41%"}, {"frequency_cm-1": 292, "symmetry": "B2u (∥ b)", "relative_intensity": 0, "raman_active": false, "kinetic_energy": "O 58%, Ca 39%"}, {"frequency_cm-1": 298, "symmetry": "Ag", "relative_intensity": null, "raman_active": true, "kinetic_energy": "O 69%, Ca 24%"}, {"frequency_cm-1": 298, "symmetry": "B1u (∥ c)", "relative_intensity": 0, "raman_active": false, "kinetic_energy": "O 77%"}, {"frequency_cm-1": 303, "symmetry": "B3g", "relative_intensity": null, "raman_active": true, "kinetic_energy": "O 78%"}, {"frequency_cm-1": 304, "symmetry": "Ag", "relative_intensity": null, "raman_active": true, "kinetic_energy": "O 49%, Ca 48%"}, {"frequency_cm-1": 305, "symmetry": "B1g", "relative_intensity": null, "raman_active": true, "kinetic_energy": "O 91%"}, {"frequency_cm-1": 307, "symmetry": "B3u (∥ a)", "relative_intensity": 5, "raman_active": false, "kinetic_energy": "O 87%"}, {"frequency_cm-1": 312, "symmetry": "B2u (∥ b)", "relative_intensity": 9, "raman_active": false, "kinetic_energy": "O 69%, Ca 21%"}, {"frequency_cm-1": 314, "symmetry": "Au", "relative_intensity": null, "raman_active": false, "kinetic_energy": "O 84%"}, {"frequency_cm-1": 315, "symmetry": "B2g", "relative_intensity": null, "raman_active": true, "kinetic_energy": "Ti 47%, O 44%"}, {"frequency_cm-1": 316, "symmetry": "B3g", "relative_intensity": null, "raman_active": true, "kinetic_energy": "O 74%"}, {"frequency_cm-1": 316, "symmetry": "B1u (∥ c)", "relative_intensity": 49, "raman_active": false, "kinetic_energy": "O 61%, Ti 24%, Ca 15%"}, {"frequency_cm-1": 318, "symmetry": "B3u (∥ a)", "relative_intensity": 0, "raman_active": false, "kinetic_energy": "O 84%"}, {"frequency_cm-1": 321, "symmetry": "Au", "relative_intensity": null, "raman_active": false, "kinetic_energy": "O 85%"}, {"frequency_cm-1": 323, "symmetry": "B1g", "relative_intensity": null, "raman_active": true, "kinetic_energy": "Ti 72%, Ca 16%"}, {"frequency_cm-1": 325, "symmetry": "B2g", "relative_intensity": null, "raman_active": true, "kinetic_energy": "O 77%, Ti 17%"}, {"frequency_cm-1": 328, "symmetry": "B1u (∥ c)", "relative_intensity": 43, "raman_active": false, "kinetic_energy": "O 72%, Ca 15%"}, {"frequency_cm-1": 329, "symmetry": "B3u (∥ a)", "relative_intensity": 2, "raman_active": false, "kinetic_energy": "O 87%"}, {"frequency_cm-1": 335, "symmetry": "Ag", "relative_intensity": null, "raman_active": true, "kinetic_energy": "O 90%"}, {"frequency_cm-1": 337, "symmetry": "B2u (∥ b)", "relative_intensity": 0, "raman_active": false, "kinetic_energy": "O 65%, Ca 19%, Ti 15%"}, {"frequency_cm-1": 337, "symmetry": "B3g", "relative_intensity": null, "raman_active": true, "kinetic_energy": "O 88%"}, {"frequency_cm-1": 338, "symmetry": "B1g", "relative_intensity": null, "raman_active": true, "kinetic_energy": "O 87%"}, {"frequency_cm-1": 339, "symmetry": "Au", "relative_intensity": null, "raman_active": false, "kinetic_energy": "O 97%"}, {"frequency_cm-1": 344, "symmetry": "B1u (∥ c)", "relative_intensity": 14, "raman_active": false, "kinetic_energy": "O 57%, Ti 26%, Ca 17%"}, {"frequency_cm-1": 345, "symmetry": "B2g", "relative_intensity": null, "raman_active": true, "kinetic_energy": "O 76%"}, {"frequency_cm-1": 356, "symmetry": "B1g", "relative_intensity": null, "raman_active": true, "kinetic_energy": "O 95%"}, {"frequency_cm-1": 359, "symmetry": "B2g", "relative_intensity": null, "raman_active": true, "kinetic_energy": "O 95%"}, {"frequency_cm-1": 369, "symmetry": "Au", "relative_intensity": null, "raman_active": false, "kinetic_energy": "O 92%"}, {"frequency_cm-1": 370, "symmetry": "B3u (∥ a)", "relative_intensity": 5, "raman_active": false, "kinetic_energy": "O 89%"}, {"frequency_cm-1": 383, "symmetry": "B2g", "relative_intensity": null, "raman_active": true, "kinetic_energy": "O 89%"}, {"frequency_cm-1": 386, "symmetry": "Ag", "relative_intensity": null, "raman_active": true, "kinetic_energy": "O 83%"}, {"frequency_cm-1": 387, "symmetry": "B1g", "relative_intensity": null, "raman_active": true, "kinetic_energy": "O 81%, Ti 15%"}, {"frequency_cm-1": 389, "symmetry": "B3g", "relative_intensity": null, "raman_active": true, "kinetic_energy": "O 75%, Ti 19%"}, {"frequency_cm-1": 400, "symmetry": "B3u (∥ a)", "relative_intensity": 11, "raman_active": false, "kinetic_energy": "Ti 79%, O 18%"}, {"frequency_cm-1": 401, "symmetry": "Au", "relative_intensity": null, "raman_active": false, "kinetic_energy": "Ti 79%, O 17%"}, {"frequency_cm-1": 411, "symmetry": "B2u (∥ b)", "relative_intensity": 0, "raman_active": false, "kinetic_energy": "Ti 53%, O 42%"}, {"frequency_cm-1": 415, "symmetry": "Au", "relative_intensity": null, "raman_active": false, "kinetic_energy": "O 61%, Ti 36%"}, {"frequency_cm-1": 416, "symmetry": "B3u (∥ a)", "relative_intensity": 0, "raman_active": false, "kinetic_energy": "O 49%, Ti 48%"}, {"frequency_cm-1": 421, "symmetry": "B1u (∥ c)", "relative_intensity": 14, "raman_active": false, "kinetic_energy": "Ti 58%, O 39%"}, {"frequency_cm-1": 433, "symmetry": "B2u (∥ b)", "relative_intensity": 0, "raman_active": false, "kinetic_energy": "O 59%, Ti 39%"}, {"frequency_cm-1": 436, "symmetry": "Ag", "relative_intensity": null, "raman_active": true, "kinetic_energy": "O 57%, Ti 39%"}, {"frequency_cm-1": 442, "symmetry": "B2g", "relative_intensity": null, "raman_active": true, "kinetic_energy": "O 70%, Ti 28%"}, {"frequency_cm-1": 443, "symmetry": "Au", "relative_intensity": null, "raman_active": false, "kinetic_energy": "Ti 56%, O 41%"}, {"frequency_cm-1": 446, "symmetry": "B3u (∥ a)", "relative_intensity": 0, "raman_active": false, "kinetic_energy": "O 90%", "motion": "stretches Ti–O"}, {"frequency_cm-1": 449, "symmetry": "Au", "relative_intensity": null, "raman_active": false, "kinetic_energy": "O 96%", "motion": "stretches Ti–O"}, {"frequency_cm-1": 450, "symmetry": "B1u (∥ c)", "relative_intensity": 0, "raman_active": false, "kinetic_energy": "O 70%, Ti 25%"}, {"frequency_cm-1": 451, "symmetry": "B3g", "relative_intensity": null, "raman_active": true, "kinetic_energy": "O 70%, Ti 24%"}, {"frequency_cm-1": 452, "symmetry": "B1g", "relative_intensity": null, "raman_active": true, "kinetic_energy": "O 91%"}, {"frequency_cm-1": 460, "symmetry": "B3u (∥ a)", "relative_intensity": 0, "raman_active": false, "kinetic_energy": "O 59%, Ti 37%"}, {"frequency_cm-1": 461, "symmetry": "B2g", "relative_intensity": null, "raman_active": true, "kinetic_energy": "O 90%"}, {"frequency_cm-1": 465, "symmetry": "B1g", "relative_intensity": null, "raman_active": true, "kinetic_energy": "O 96%"}, {"frequency_cm-1": 471, "symmetry": "Ag", "relative_intensity": null, "raman_active": true, "kinetic_energy": "O 84%"}, {"frequency_cm-1": 471, "symmetry": "B1g", "relative_intensity": null, "raman_active": true, "kinetic_energy": "O 55%, Ti 40%"}, {"frequency_cm-1": 471, "symmetry": "B2g", "relative_intensity": null, "raman_active": true, "kinetic_energy": "O 75%, Ti 22%", "motion": "stretches Ti–O"}, {"frequency_cm-1": 472, "symmetry": "B3g", "relative_intensity": null, "raman_active": true, "kinetic_energy": "O 83%"}, {"frequency_cm-1": 473, "symmetry": "Au", "relative_intensity": null, "raman_active": false, "kinetic_energy": "O 69%, Ti 27%"}, {"frequency_cm-1": 474, "symmetry": "B2u (∥ b)", "relative_intensity": 0, "raman_active": false, "kinetic_energy": "O 76%, Ti 21%"}, {"frequency_cm-1": 478, "symmetry": "B2g", "relative_intensity": null, "raman_active": true, "kinetic_energy": "O 98%"}, {"frequency_cm-1": 480, "symmetry": "B1u (∥ c)", "relative_intensity": 2, "raman_active": false, "kinetic_energy": "O 56%, Ti 38%", "motion": "stretches Ti–O"}, {"frequency_cm-1": 480, "symmetry": "B3u (∥ a)", "relative_intensity": 0, "raman_active": false, "kinetic_energy": "O 73%, Ti 23%"}, {"frequency_cm-1": 483, "symmetry": "B1g", "relative_intensity": null, "raman_active": true, "kinetic_energy": "O 96%", "motion": "stretches Ti–O"}, {"frequency_cm-1": 485, "symmetry": "B2u (∥ b)", "relative_intensity": 1, "raman_active": false, "kinetic_energy": "O 67%, Ti 30%"}, {"frequency_cm-1": 487, "symmetry": "B3u (∥ a)", "relative_intensity": 0, "raman_active": false, "kinetic_energy": "O 70%, Ti 26%"}, {"frequency_cm-1": 491, "symmetry": "Au", "relative_intensity": null, "raman_active": false, "kinetic_energy": "O 66%, Ti 30%"}, {"frequency_cm-1": 492, "symmetry": "Ag", "relative_intensity": null, "raman_active": true, "kinetic_energy": "O 88%"}, {"frequency_cm-1": 493, "symmetry": "B1g", "relative_intensity": null, "raman_active": true, "kinetic_energy": "O 99%"}, {"frequency_cm-1": 496, "symmetry": "B2g", "relative_intensity": null, "raman_active": true, "kinetic_energy": "O 93%"}, {"frequency_cm-1": 499, "symmetry": "B2u (∥ b)", "relative_intensity": 0, "raman_active": false, "kinetic_energy": "O 88%", "motion": "stretches Ti–O"}, {"frequency_cm-1": 499, "symmetry": "B1u (∥ c)", "relative_intensity": 0, "raman_active": false, "kinetic_energy": "O 86%", "motion": "stretches Ti–O"}, {"frequency_cm-1": 500, "symmetry": "B3g", "relative_intensity": null, "raman_active": true, "kinetic_energy": "O 91%", "motion": "stretches Ti–O"}, {"frequency_cm-1": 503, "symmetry": "Ag", "relative_intensity": null, "raman_active": true, "kinetic_energy": "O 96%", "motion": "stretches Ti–O"}, {"frequency_cm-1": 507, "symmetry": "B3g", "relative_intensity": null, "raman_active": true, "kinetic_energy": "O 85%", "motion": "stretches Ti–O"}, {"frequency_cm-1": 516, "symmetry": "Au", "relative_intensity": null, "raman_active": false, "kinetic_energy": "O 98%", "motion": "stretches Ti–O"}, {"frequency_cm-1": 517, "symmetry": "B1u (∥ c)", "relative_intensity": 25, "raman_active": false, "kinetic_energy": "O 96%", "motion": "stretches Ti–O"}, {"frequency_cm-1": 517, "symmetry": "B3u (∥ a)", "relative_intensity": 0, "raman_active": false, "kinetic_energy": "O 95%", "motion": "stretches Ti–O"}, {"frequency_cm-1": 518, "symmetry": "B2u (∥ b)", "relative_intensity": 24, "raman_active": false, "kinetic_energy": "O 92%", "motion": "stretches Ti–O"}, {"frequency_cm-1": 519, "symmetry": "B3g", "relative_intensity": null, "raman_active": true, "kinetic_energy": "O 97%", "motion": "stretches Ti–O"}, {"frequency_cm-1": 519, "symmetry": "Ag", "relative_intensity": null, "raman_active": true, "kinetic_energy": "O 98%", "motion": "stretches Ti–O"}, {"frequency_cm-1": 521, "symmetry": "B1u (∥ c)", "relative_intensity": 11, "raman_active": false, "kinetic_energy": "O 93%", "motion": "stretches Ti–O"}, {"frequency_cm-1": 521, "symmetry": "Au", "relative_intensity": null, "raman_active": false, "kinetic_energy": "O 79%, Ti 19%", "motion": "stretches Ti–O"}, {"frequency_cm-1": 521, "symmetry": "B2g", "relative_intensity": null, "raman_active": true, "kinetic_energy": "O 85%", "motion": "stretches Ti–O"}, {"frequency_cm-1": 523, "symmetry": "B1g", "relative_intensity": null, "raman_active": true, "kinetic_energy": "O 80%, Ti 18%", "motion": "stretches Ti–O"}, {"frequency_cm-1": 524, "symmetry": "B3u (∥ a)", "relative_intensity": 0, "raman_active": false, "kinetic_energy": "O 76%, Ti 21%", "motion": "stretches Ti–O"}, {"frequency_cm-1": 535, "symmetry": "B2u (∥ b)", "relative_intensity": 5, "raman_active": false, "kinetic_energy": "O 74%, Ti 25%"}, {"frequency_cm-1": 536, "symmetry": "B2g", "relative_intensity": null, "raman_active": true, "kinetic_energy": "O 98%", "motion": "stretches Ti–O"}, {"frequency_cm-1": 539, "symmetry": "B1g", "relative_intensity": null, "raman_active": true, "kinetic_energy": "O 99%", "motion": "stretches Ti–O"}, {"frequency_cm-1": 540, "symmetry": "B1u (∥ c)", "relative_intensity": 1, "raman_active": false, "kinetic_energy": "O 69%, Ti 30%"}, {"frequency_cm-1": 543, "symmetry": "Au", "relative_intensity": null, "raman_active": false, "kinetic_energy": "O 97%", "motion": "stretches Ti–O"}, {"frequency_cm-1": 544, "symmetry": "B3u (∥ a)", "relative_intensity": 37, "raman_active": false, "kinetic_energy": "O 98%", "motion": "stretches Ti–O"}, {"frequency_cm-1": 550, "symmetry": "Ag", "relative_intensity": null, "raman_active": true, "kinetic_energy": "O 83%, Ti 16%", "motion": "stretches Ti–O"}, {"frequency_cm-1": 550, "symmetry": "B2u (∥ b)", "relative_intensity": 12, "raman_active": false, "kinetic_energy": "O 81%, Ti 18%", "motion": "stretches Ti–O"}, {"frequency_cm-1": 553, "symmetry": "B3g", "relative_intensity": null, "raman_active": true, "kinetic_energy": "O 81%, Ti 17%", "motion": "stretches Ti–O"}, {"frequency_cm-1": 554, "symmetry": "B1u (∥ c)", "relative_intensity": 0, "raman_active": false, "kinetic_energy": "O 78%, Ti 21%", "motion": "stretches Ti–O"}, {"frequency_cm-1": 659, "symmetry": "Ag", "relative_intensity": null, "raman_active": true, "kinetic_energy": "O 81%, Ti 17%", "motion": "stretches Ti–O"}, {"frequency_cm-1": 663, "symmetry": "B2u (∥ b)", "relative_intensity": 0, "raman_active": false, "kinetic_energy": "O 75%, Ti 23%", "motion": "stretches Ti–O"}, {"frequency_cm-1": 717, "symmetry": "B3g", "relative_intensity": null, "raman_active": true, "kinetic_energy": "O 87%", "motion": "stretches Ti–O"}, {"frequency_cm-1": 735, "symmetry": "B1u (∥ c)", "relative_intensity": 2, "raman_active": false, "kinetic_energy": "O 83%", "motion": "stretches Ti–O"}, {"frequency_cm-1": 751, "symmetry": "Ag", "relative_intensity": null, "raman_active": true, "kinetic_energy": "O 88%", "motion": "stretches Ti–O"}, {"frequency_cm-1": 756, "symmetry": "B3g", "relative_intensity": null, "raman_active": true, "kinetic_energy": "O 84%", "motion": "stretches Ti–O"}, {"frequency_cm-1": 769, "symmetry": "B2u (∥ b)", "relative_intensity": 0, "raman_active": false, "kinetic_energy": "O 77%, Ti 19%", "motion": "stretches Ti–O"}, {"frequency_cm-1": 785, "symmetry": "B2g", "relative_intensity": null, "raman_active": true, "kinetic_energy": "O 99%", "motion": "stretches Ti–O"}, {"frequency_cm-1": 785, "symmetry": "B1g", "relative_intensity": null, "raman_active": true, "kinetic_energy": "O 99%", "motion": "stretches Ti–O"}, {"frequency_cm-1": 801, "symmetry": "Au", "relative_intensity": null, "raman_active": false, "kinetic_energy": "O 99%", "motion": "stretches Ti–O"}, {"frequency_cm-1": 801, "symmetry": "B3u (∥ a)", "relative_intensity": 0, "raman_active": false, "kinetic_energy": "O 99%", "motion": "stretches Ti–O"}, {"frequency_cm-1": 807, "symmetry": "B2g", "relative_intensity": null, "raman_active": true, "kinetic_energy": "O 100%", "motion": "stretches Ti–O"}, {"frequency_cm-1": 807, "symmetry": "B1g", "relative_intensity": null, "raman_active": true, "kinetic_energy": "O 100%", "motion": "stretches Ti–O"}]}, "ground_state": {"method": "r²SCAN", "program": "dft", "energy_above_hull_meV_per_atom": 7, "magnetic_order": "none"}, "notes_on_the_results": {"notes": ["The second strongest line, at 53 cm⁻¹, is 97% as strong as the strongest, so a small error could make them change places.", "The Born charges, as means over directions and each element's atoms, are 2.43 for Ca, 6.42 for Ti and −2.90 for O."]}, "run_times": {"this_property": ["r²SCAN DFPT Γ-point phonons, permittivity and Born charges with their ground state (68 atoms, 25 k-points, 25-point k-mesh for the density and further k-points of its own for the field's response): 9.7 min on 16 vCPUs (AMD EPYC)."]}}